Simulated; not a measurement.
{"formula": "NaSm3SiS7", "space_group": "P6_3", "property": "electric field gradients and quadrupole couplings", "method": {"name": "r²SCAN", "program": "our DFT code", "known_error": "In our tests on 74 crystals, 83 quadrupole couplings of various elements lay typically 10% from the measured ones, and within 25% four times in five, though small ones can be far off."}, "notes": ["The gradients are for atoms at rest. Vzz is the tensor's principal value of largest size. A coupling is the size of eQVzz/h, for the isotope's tabulated quadrupole moment Q (Stone, IAEA, INDC(NDS)-0833, 2021). A site's number counts its element's sites in the structure's order.", "Any hyperfine field from the 4f moments of Sm is left out.", "The remaining notes are on the crystal's structure and ground state.", "Sm is calculated as trivalent, with its 4f electrons held in the core, so their moment and levels are left out. Its PAW file is pslibrary's, regenerated with an added f projector that was set by agreement with VASP.", "The gap in r²SCAN is usually too narrow, but the 4f levels that are left out, above all Pr's and Tb's, can really lie inside a wide gap, and make the real one narrower still."], "caution": "Some of these results are doubtful; see the notes after them.", "structure": {"cell": {"a": 10.157, "c": 5.732}, "sites": [["Na", "2a", 0, 0, 0], ["Sm", "6c", 0.1252, 0.3608, 0.269], ["Si", "2b", "1/3", "2/3", 0.8576], ["S", "2b", "1/3", "2/3", 0.4911], ["S", "6c", 0.0895, 0.2584, 0.7487], ["S", "6c", 0.1131, 0.5904, 0.0039]], "relaxed_in": "r²SCAN", "starting_structure": "a calculated one from the Materials Project"}, "values": {"sites": {"Na": {"Vzz_1e21_V_per_m2": 0.48, "asymmetry": 0.0, "Vzz_axis": "along c (towards a neighbouring Na)", "isotope": "23Na", "quadrupole_coupling_size_MHz": 1.2, "highest_NQR_line_MHz": 0.6}, "Sm": {"Vzz_1e21_V_per_m2": null}, "Si": {"Vzz_1e21_V_per_m2": -1.01, "asymmetry": 0.0}, "S1": {"Vzz_1e21_V_per_m2": 9.38, "asymmetry": 0.0, "isotope": "33S", "quadrupole_coupling_size_MHz": 15.7, "highest_NQR_line_MHz": 7.87}, "S2": {"Vzz_1e21_V_per_m2": -3.15, "asymmetry": 0.65, "isotope": "33S", "quadrupole_coupling_size_MHz": 5.29, "highest_NQR_line_MHz": 2.82}, "S3": {"Vzz_1e21_V_per_m2": 9.92, "asymmetry": 0.09, "isotope": "33S", "quadrupole_coupling_size_MHz": 16.6, "highest_NQR_line_MHz": 8.33}}}, "ground_state": {"method": "r²SCAN", "program": "our DFT code", "energy_above_hull_meV_per_atom": 24, "magnetic_order_without_4f_moments": "none"}, "notes_on_the_results": {"notes": ["In 10²¹ V/m², Vzz comes out as −9.15 (asymmetry 0.83) at Sm. That isn't given as a value, since the 4f electrons are frozen as a round shell, which leaves out their own gradient.", "Where the asymmetry is near 1, Vzz's sign and axis say little."]}, "run_times": {"this_property": ["Our DFT code, r²SCAN single point with electric field gradients (24 atoms, 112 k-points): 9 s on 16 vCPUs (AMD EPYC)."]}}